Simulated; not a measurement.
{"formula": "SrZn(AsO4)(OH)", "space_group": "P2_12_12_1", "property": "piezoelectric response", "method": {"name": "r²SCAN, from the Berry phases and stresses of strained cells, the Born charges and the vibrations at Γ, at 0 K", "program": "dft", "known_error": "In our tests of r²SCAN on three crystals like wurtzite, d₃₃ was 2 to 20% from the measured one, and a soft crystal's coefficients, or those whose electrons' and atoms' parts largely cancel, can be much further off."}, "notes": ["The H nuclei's zero-point motion is left out, and can change the response greatly where a hydrogen bond is short or a group of atoms turns easily.", "The coefficients are the independent ones of one domain, in Voigt's notation, with x along a and y in the plane of a and b. e is for a held strain, and d for a free crystal. Both change sign in the inverted crystal.", "The remaining notes are on the crystal's structure and ground state.", "The gap in r²SCAN is typically 20 to 30% too narrow, by our tests."], "structure": {"cell": {"a": 6.035, "b": 7.656, "c": 9.276}, "sites": [["Sr", "4a", 0.0278, 0.1341, 0.1687], ["Zn", "4a", 0.2345, 0.268, 0.5094], ["H", "4a", 0.0144, 0.0031, 0.4917], ["As", "4a", 0.0136, 0.6217, 0.6841], ["O", "4a", 0.005, 0.1115, 0.4365], ["O", "4a", 0.0096, 0.9462, 0.9293], ["O", "4a", 0.0671, 0.7917, 0.5728], ["O", "4a", 0.2288, 0.1457, 0.725], ["O", "4a", 0.2392, 0.6078, 0.7931]], "relaxed_in": "r²SCAN", "starting_structure": "a calculated one from the Materials Project"}, "values": {"largest_longitudinal_e_C_per_m2": 0.2, "largest_longitudinal_d_pC_per_N": 2.7, "largest_shear_d_pC_per_N": 7.7, "size_of_hydrostatic_d_pC_per_N": 0.0, "largest_longitudinal_g_mV_m_per_N": 30.5, "largest_thickness_coupling_k2_percent": 0.3, "largest_shear_thickness_coupling_k2_percent": 1.3, "largest_clamped_film_e31f_C_per_m2": 0.28, "largest_harvesting_figure_GPa": 0.94, "e_C_per_m2": {"e14": -0.26, "e25": -0.09, "e36": -0.19}, "d_pC_per_N": {"d14": -7.7, "d25": -2.4, "d36": -4.0}, "elastic_constants_GPa": {"C11": 153, "C12": 46.0, "C13": 55.8, "C22": 98.7, "C23": 43.7, "C33": 179, "C44": 33.4, "C55": 35.3, "C66": 46.7}}, "ground_state": {"method": "r²SCAN", "program": "dft", "energy_above_hull_meV_per_atom": 0, "magnetic_order": "none"}, "notes_on_the_results": {"notes": ["The longitudinal e is largest in size along (x, y, z) = (0.58, 0.58, 0.58), at −0.20 C/m². Of that, +0.07 comes from the electrons with the atoms held, and −0.27 from the atoms' shifts.", "A plate's most nearly longitudinal thickness vibration has a coupling k² of up to 0.3%, with the plate's normal along (x, y, z) = (0.55, 0.63, 0.54). Along it, the static permittivity with the cell held is 9.9, and the stiffness against stretching is 128 GPa. A shear thickness vibration's k² is up to 1.3%, with the normal along (x, y, z) = (0.70, 0.00, 0.72). Its motion is along (x, y, z) = (0.00, 1.00, 0.00), with an e of 0.22 C/m² in size and a stiffness at zero field of 39.9 GPa. The static permittivity along that normal is 10.3.", "In a film that its substrate holds in the plane, the transverse coefficient e₃₁,f, which is the charge on its faces for a stretch in the plane, is up to 0.28 C/m² in size, with the film's normal along (x, y, z) = (0.84, 0.42, 0.33). With that normal, e₃₁,f is +0.28 C/m² for a stretch along (x, y, z) = (0.03, −0.66, 0.75), against −0.06 for one across that. Of the +0.28, −0.07 comes from the electrons with the atoms held, and +0.35 from the atoms' shifts. The harvesting figure e₃₁,f²/ε is up to 0.94 GPa, with the normal along (x, y, z) = (0.86, 0.41, 0.32), where the film's relative permittivity is 9.4.", "In size, the largest longitudinal d is 2.7 pC/N, along (x, y, z) = (0.58, 0.58, 0.58). The largest voltage coefficient g of a plate with electrodes on its faces, which is d over the free crystal's permittivity, both along its normal, is 30.5 mV m/N, along (x, y, z) = (0.59, 0.59, 0.55). The largest shear coefficient of any cut is 7.7 pC/N in size, with the field along a, and the shear in the plane normal to the field. The crystal isn't polar, so an equal pressure on all sides gives no polarisation."]}, "run_times": {"this_property": ["r²SCAN DFPT Γ-point phonons, permittivity and Born charges with their ground state (36 atoms, 24 k-points, further k-points of its own for the field's response): 3.8 min on 16 vCPUs (Intel Xeon).", "r²SCAN single point with Berry-phase polarisation (36 atoms, 48 k-points): 63 s on 4 vCPUs (Intel Xeon).", "r²SCAN single point with Berry-phase polarisation, 6 runs (36 atoms, 48 k-points): 20 to 45 s each on 16 vCPUs (Intel Xeon), summing to 2.8 min.", "Together these used 1.8 vCPU-hours."]}}